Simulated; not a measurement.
{"formula": "SrCu2GeSe4", "space_group": "Ama2", "property": "point defect", "of": {"defect": "La on Sr's site"}, "method": {"name": "DD-RSH-CAM supercell at one k-point, with the atoms held where r²SCAN left them after a search in PBEsol, and corrected for its size", "program": "VASP 6.6.1, with our DFT code for the band gap and the permittivities, and pydefect 0.10.1 for the correction", "known_error": "Seventeen donors' levels were 0.19 eV from measured ones on average, but the six deeper than 0.1 eV were 0.4 off and the worst 1.7."}, "notes": ["Charges from +1 to −1 were calculated, in a supercell of 48 atoms whose images lie 10.8 Å apart. There, at one mean-value k-point, away from Γ, VASP relaxed eleven defect structures with PBEsol, and then, with r²SCAN, the best at each charge that the defect held. A relaxation stops, often at its first step in the second functional, once it is predicted to gain under 4 meV more in the first or 8 meV in the second, and that gain is counted. One that runs out of steps may have up to 50 meV left. The size correction (after Kumagai and Oba) uses a static permittivity of 11.5 to 12.7 by axis.", "VASP then ran DD-RSH-CAM on two of the defect's structures and on the perfect cell, with the atoms held. Those are the states that were stable in r²SCAN or might become so, with any other spin that lay lowest in PBEsol but that neither of the two could hold, and the hybrid hasn't tested any other charge. The valence-band top is the perfect cell's highest level, moved by r²SCAN's step from its k-point to the true top, and the gap of 2.2 eV is DD-RSH-CAM's by our DFT code. DD-RSH-CAM's share of exact exchange falls from 100% at short range to 12% at long range, which is the inverse of the crystal's electronic permittivity, and is half way between at 0.4 Å. In our tests DD-RSH-CAM gives Cu₂O its measured gap, but makes those of CuCl, CuBr and CuI 0.5 to 0.8 eV too wide.", "This La has its usual valence at a charge of +1, so at −1 the last electrons may be trapped on the host's atoms beside it. Only the nearest neighbours are listed, so longer bonds may be left out.", "The remaining notes are on the crystal's structure and ground state.", "r²SCAN puts Cu's and Ag's filled d levels too high, so such a compound's gap is typically 0.6 to 1.1 eV too narrow, and can close."], "caution": "Some of these results are doubtful; see the notes after them.", "values": {"host_band_gap_eV": 2.23, "stable_charges": [1, -1], "further_charges_may_be_stable": true, "transition_levels": [{"charges": "+1/-1", "above_valence_band_eV": 2.13, "below_conduction_band_eV": 0.1}]}, "structure": {"cell": {"a": 10.763, "b": 10.816, "c": 6.57}, "sites": [["Sr", "4a", 0, 0, 0], ["Cu", "8c", 0.1301, 0.2189, 0.4054], ["Ge", "4b", 0.25, 0.3536, 0.903], ["Se", "4b", 0.25, 0.0522, 0.2451], ["Se", "4b", 0.25, 0.3934, 0.2587], ["Se", "8c", 0.0765, 0.2471, 0.7589]], "relaxed_in": "r²SCAN", "starting_structure": "a calculated one from the Materials Project"}, "ground_state": {"method": "r²SCAN", "program": "our DFT code", "energy_above_hull_meV_per_atom": 12, "magnetic_order": "none"}, "notes_on_the_results": {"notes": ["As the Fermi level rises through the gap, the defect's charge goes from +1 to −1. (+1/−1) lies 2.13 eV above the valence-band top and 0.10 eV below the conduction-band bottom. It takes more than one electron at once, but there the charge 0 lies 0.05 eV higher by a hydrogen-like estimate, so near that a negative U isn't shown.", "Counting from the valence-band top, the study from r²SCAN's energies, in HSE06's gap of 1.7 eV, has (+1/−1) at 1.53 eV. That puts (+1/−1) 0.17 eV below HSE06's conduction-band bottom.", "At a charge of +1, it has 8 Se at 3.12 to 3.33 Å and 4 Cu at 3.40 to 3.80 Å, where Sr had 8 Se at 3.19 to 3.33 Å and 4 Cu at 3.40 to 3.83 Å. At a charge of −1, it has 7 Se at 2.94 to 3.28 Å and 4 Cu at 3.36 to 3.77 Å, where Sr had 8 Se at 3.19 to 3.33 Å and 4 Cu at 3.40 to 3.83 Å (of which 1 Se is now 3.60 Å away), and lies 0.3 Å off the site, and one Ge atom has moved 0.8 Å away from the defect's site.", "Where La has a partly filled d or f shell, its levels are less sure, since its structures and spins come from semilocal functionals, and a hybrid too can misplace such a shell. At a charge of −1 the extra electrons spread widely from each of the search's usual starting structures that settled in PBEsol, whose conduction band lies too low. So four distorted starting structures were relaxed again at a k-point where that band lies 0.31 eV higher. The lowest structure that kept those electrons localised was relaxed in r²SCAN at the usual k-point, and kept them there too.", "The level (+1/−1) lies so near the conduction-band bottom that the charge −1 may not be stable."]}, "run_times": {"this_property": ["Our DFT code, r²SCAN DFPT permittivity and Born charges with their ground state (16 atoms, 75 k-points, 320-point k-mesh for the density and further k-points of its own for the field's response): 3.0 min on 16 vCPUs (AMD EPYC).", "Our DFT code, RPA@r²SCAN dielectric matrix at one q-point with its ground state (16 atoms, 3 k-points, 1,595 empty bands, 150 eV screening cutoff): 55 s on 16 vCPUs (AMD EPYC).", "Our DFT code, DD-RSH-CAM single point (16 atoms, 63 k-points): 5.5 min on 16 vCPUs (Intel Xeon).", "Our DFT code, DD-RSH-CAM's screened stand-in single point with band energies (16 atoms, 63 k-points, bands at 3 k-points): 5.1 min on 16 vCPUs (AMD EPYC).", "Our DFT code, r²SCAN single point (16 atoms, 32 k-points): 11 s on 4 vCPUs (Intel Xeon 6975P-C).", "Our DFT code, HSE06 single point with band energies (16 atoms, 63 k-points, bands at 3 k-points): 6.8 min on 16 vCPUs (Intel Xeon).", "Our DFT code, r²SCAN single point with band energies (16 atoms, 63 k-points, bands at 4 k-points): 29 s on 4 vCPUs (Intel Xeon).", "Our DFT code, r²SCAN DFPT Γ-point phonons, permittivity and Born charges with their ground state (16 atoms, 75 k-points, 320-point k-mesh for the density and further k-points of its own for the field's response): 8.2 min on 16 vCPUs (AMD EPYC).", "pydefect, finite-size charge corrections, 13 runs: 2 to 3 s each on 4 vCPUs, summing to 32 s.", "Its runs, timed or not, include those on the perfect crystal, and the semilocal search for the defect's structures."]}}